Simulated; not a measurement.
{"formula": "Mg2NbIr3", "space_group": "Cmmm", "property": "relaxed structure and formation energy", "method": {"name": "r²SCAN", "program": "our DFT code", "known_error": "On alloys and other crystals with few anions or none in our tests, it missed measured formation enthalpies by 0.05 eV per atom and volumes by 1.5% on average. Its competing phases and elements may have used any of our builds. Put on one zero, their energies agreed within 0.13 meV per atom in nine of ten, but about one magnetic run in fifty ended in another state."}, "notes": ["A learned potential took the relaxation's first steps, and DFT finished it. No distortion of lower symmetry was looked for, except any that an order of spins or orbitals brings, so the crystal may be unstable against one.", "The values with spin–orbit coupling rest on a further run, with no atom moved. All the others leave it out. In our tests on six compounds, our DFT code and VASP differed by 0.01 eV per atom on average in the coupling's effect on the formation energy.", "The hull is built from a list of measured and predicted phases of these elements, in the same method. Most of those were relaxed by a learned potential and then loosely by DFT, which in a few left the potential's cell as it was.", "In our tests the cohesive energies of 22 transition metals missed by 0.4 eV per atom on average, and a compound carries its elements' errors in proportion.", "The states at the Fermi level are averaged over about 0.1 eV.", "A label such as Mg1 counts that element's sites, in the structure's order.", "The formation energy is relative to hcp Mg, bcc Nb and fcc Ir.", "Our list of phases has no other structure of this formula, so none was compared."], "structure": {"cell": {"a": 4.438, "b": 13.311, "c": 6.204}, "sites": [["Mg", "2a", 0, 0, 0], ["Mg", "2d", 0, 0, 0.5], ["Mg", "4i", 0, 0.3329, 0], ["Nb", "4j", 0, 0.3395, 0.5], ["Ir", "4l", 0, 0.5, 0.2504], ["Ir", "8n", 0, 0.1695, 0.2575]], "relaxed_in": "r²SCAN", "before_relaxation": {"source": "a calculated one from the Alexandria database", "space_group": "Cmmm", "cell": {"a": 4.498, "b": 13.489, "c": 6.196}, "sites": [["Mg", "2a", 0, 0, 0], ["Mg", "2d", 0, 0, 0.5], ["Mg", "4i", 0, 0.3329, 0], ["Nb", "4j", 0, 0.3392, 0.5], ["Ir", "4l", 0, 0.5, 0.2498], ["Ir", "8n", 0, 0.1698, 0.2568]]}}, "values": {"formation_energy_eV_per_atom": -0.582, "energy_above_hull_meV_per_atom": 0, "cohesive_energy_eV_per_atom": 5.79, "band_gap_eV": 0.0, "states_at_fermi_level_per_eV_per_atom": 0.19, "unenhanced_sommerfeld_coefficient_mJ_per_K2_per_mol_of_atoms": 0.45, "density_g_per_cm3": 13.01, "volume_Å3_per_atom": 15.27, "magnetic_order": "none", "formation_energy_with_spin_orbit_eV_per_atom": -0.563, "band_gap_with_spin_orbit_eV": 0.0, "states_at_fermi_level_with_spin_orbit_per_eV_per_atom": 0.2, "dimensions_of_bonding": 3, "is_polar": false, "nearest_neighbours_Å": {"Nb–Ir": 2.64, "Mg–Ir": 2.7}, "neighbours": {"Mg1": "8 Ir (4 at 2.71 and 4 at 2.76 Å) and 6 Mg (2 at 3.10 and 4 at 3.14 Å)", "Mg2": "8 Ir at 2.71 Å, 4 Nb at 3.08 Å and 2 Mg at 3.10 Å", "Mg3": "8 Ir (2 at 2.70, 2 at 2.71 and 4 at 2.73 Å), 2 Nb at 3.10 Å and 4 Mg (2 at 3.13 and 2 at 3.14 Å)", "Nb": "8 Ir (2 at 2.64, 4 at 2.68 and 2 at 2.72 Å), 4 Mg (2 at 3.08 and 2 at 3.10 Å) and 2 Nb at 3.26 Å", "Ir1": "2 Nb at 2.64 Å, 6 Mg at 2.71 Å and 6 Ir (1 at 3.10, 1 at 3.11 and 4 at 3.17 Å)", "Ir2": "3 Nb (2 at 2.68 and 1 at 2.72 Å), 5 Mg at 2.70 to 2.76 Å and 6 Ir at 3.01 to 3.20 Å"}, "lowest_mixture_of_other_formulas": [{"formula": "Mg3NbIr4", "space_group": "P4/mmm", "share_of_atoms": 0.889, "formation_energy_eV_per_atom": -0.566, "structure_is_from": "Alexandria"}, {"formula": "NbIr", "space_group": "Cmcm", "share_of_atoms": 0.111, "formation_energy_eV_per_atom": -0.59}], "energy_above_that_mixture_meV_per_atom": -13}, "notes_on_the_results": {"notes": ["The relaxed crystal is itself among the listed phases, one from Alexandria.", "No lower state came from starting with parallel spins.", "It has no gap, as the valence and conduction bands overlap, by at least 0.26 eV.", "With spin–orbit coupling it has no gap, as the valence and conduction bands overlap by at least 0.10 eV. Without it there is none, as they overlap by at least 0.26 eV. The two overlaps come from different k-points, so a change in them needn't all be the coupling's."]}, "run_times": {"relaxation_and_ground_state": ["The learned potential PET-MAD, first guess at the structure, which DFT may not use (12 atoms): 9 s on 4 vCPUs (AMD EPYC).", "Our DFT code, r²SCAN single point, 5 runs (12 atoms): from 15 s (200 k-points, light settings) to 33 s (480 k-points) on 4 vCPUs (AMD EPYC), summing to 1.8 min.", "Our DFT code, r²SCAN relaxation, 2 runs (12 atoms): 10 s (192 k-points, 5 steps) and 14 s (480 k-points, 3 steps) on 16 vCPUs (AMD EPYC).", "Our DFT code, r²SCAN single point with band energies, 3 runs (12 atoms, 270 k-points): from 10 s (bands at 62 k-points) to 23 s (bands at 674 k-points) on 16 vCPUs (AMD EPYC), summing to 47 s.", "Our DFT code, r²SCAN single point with band energies (12 atoms, 270 k-points, bands at 39 k-points): 27 s on 4 vCPUs (AMD EPYC).", "Our DFT code, r²SCAN single point with density of states (12 atoms, 135 k-points, 1,080-point k-mesh for the density of states): 11 s on 16 vCPUs (AMD EPYC).", "Our DFT code, r²SCAN+SOC single point with density of states (12 atoms, 135 k-points, 1,080-point k-mesh for the density of states): 2.5 min on 16 vCPUs (AMD EPYC).", "Our DFT code, r²SCAN+SOC single point with band energies (12 atoms, 135 k-points, bands at 12 k-points): 15 s on 16 vCPUs (AMD EPYC).", "Together these used 75 vCPU-minutes."]}}